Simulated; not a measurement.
{"formula": "NbNi4Al5", "space_group": "P4/mmm", "property": "electric field gradients and quadrupole couplings", "method": {"name": "r²SCAN", "program": "our DFT code", "known_error": "In our tests on 74 crystals, 83 quadrupole couplings of various elements lay typically 10% from the measured ones, and within 25% four times in five, though small ones can be far off."}, "notes": ["The gradients are for atoms at rest. Vzz is the tensor's principal value of largest size. A coupling is the size of eQVzz/h, for the isotope's tabulated quadrupole moment Q (Stone, IAEA, INDC(NDS)-0833, 2021). A site's number counts its element's sites in the structure's order."], "caution": "Some of these results are doubtful; see the notes after them.", "values": {"sites": {"Nb": {"Vzz_1e21_V_per_m2": 5.85, "asymmetry": 0.0, "isotope": "93Nb", "quadrupole_coupling_size_MHz": 45.3, "highest_NQR_line_MHz": 7.54}, "Ni1": {"Vzz_1e21_V_per_m2": 0.91, "asymmetry": 0.0, "isotope": "61Ni", "quadrupole_coupling_size_MHz": 3.57, "highest_NQR_line_MHz": 1.79}, "Ni2": {"Vzz_1e21_V_per_m2": -0.08, "asymmetry": 0.0, "isotope": "61Ni", "quadrupole_coupling_size_MHz": 0.3, "highest_NQR_line_MHz": 0.15}, "Al1": {"Vzz_1e21_V_per_m2": 0.02}, "Al2": {"Vzz_1e21_V_per_m2": -1.02, "asymmetry": 0.0, "Vzz_axis": "along c", "isotope": "27Al", "quadrupole_coupling_size_MHz": 3.62, "highest_NQR_line_MHz": 1.09}, "Al3": {"Vzz_1e21_V_per_m2": -0.02}}}, "structure": {"cell": {"a": 2.864, "c": 15.481}, "sites": [["Nb", "1a", 0, 0, 0], ["Ni", "2g", 0, 0, 0.2223], ["Ni", "2g", 0, 0, 0.4079], ["Al", "1d", 0.5, 0.5, 0.5], ["Al", "2h", 0.5, 0.5, 0.1313], ["Al", "2h", 0.5, 0.5, 0.3149]], "relaxed_in": "r²SCAN", "starting_structure": "a calculated one from the Alexandria database"}, "ground_state": {"method": "r²SCAN", "program": "our DFT code", "energy_above_hull_meV_per_atom": 25, "magnetic_order": "none"}, "notes_on_the_results": {"notes": ["By Löwdin's projections, Al1's p orbital along the axis of Vzz holds 0.82 electrons, and the two across it 0.83 each on average; Al2's p orbital along the axis of Vzz holds 0.83 electrons, and the two across it 0.77 each on average; Al3's p orbital along the axis of Vzz holds 0.82 electrons, and the two across it 0.82 each on average. These counts move charge from anions to cations, so they compare only between sites with like neighbours, and to about 0.03 electron. In our tests an imbalance of under 0.2 electron followed the gradient poorly.", "The gradient at Ni1 and Ni2 is less sure than the known error says. In our repeats of gradients over 0.3 × 10²¹ V/m² that passed our other checks, our DFT code's and VASP's sizes differed by over a quarter at 17 of 48 sites of Ni and 12 of 44 of Ir, against 4% of all others.", "At Nb, Ni1 and Ni2, a coarser mesh of k-points may change the gradient by up to a quarter, or by 0.04 × 10²¹ V/m² where it is small.", "At Al1 the asymmetry comes out as 0.00, with Vzz along c, and 27Al's coupling and highest NQR line as 0.073 and 0.022 MHz. Only Vzz is given as a value, and it shows only that the gradient is near zero, since in a metal so small a one may be mostly the k-mesh's noise.", "At Al3 the asymmetry comes out as 0.00, with Vzz along c, and 27Al's coupling and highest NQR line as 0.072 and 0.022 MHz. Only Vzz is given as a value, and it shows only that the gradient is near zero, since in a metal so small a one may be mostly the k-mesh's noise."]}, "run_times": {"this_property": ["Our DFT code, r²SCAN single point with electric field gradients (10 atoms, 3,136 k-points): 22 s on 16 vCPUs (AMD EPYC).", "Our DFT code, r²SCAN single point with electric field gradients (10 atoms, 1,452 k-points): 15 s on 4 vCPUs (AMD EPYC).", "Our DFT code, r²SCAN single point (10 atoms, 676 k-points): 20 s on 4 vCPUs (AMD EPYC).", "Together these used 8.2 vCPU-minutes."]}}